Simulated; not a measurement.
{"formula": "YAlSn2", "space_group": "P4/mmm", "property": "relaxed structure and formation energy", "method": {"name": "r²SCAN", "program": "dft", "known_error": "On alloys and other crystals with few anions or none in our tests, it missed measured formation enthalpies by 0.05 eV per atom and volumes by 1.5% on average. Its competing phases and elements may have used any of our builds. Put on one zero, their energies agreed within 0.13 meV per atom in nine of ten, but about one magnetic run in fifty ended in another state."}, "notes": ["A learned potential took the relaxation's first steps, and DFT finished it. No distortion of lower symmetry was looked for, except any that an order of spins or orbitals brings, so the crystal may be unstable against one.", "The values with spin–orbit coupling rest on a further run, with no atom moved. All the others leave it out.", "The hull is built from a list of measured and predicted phases of these elements, in the same method. Most of those were relaxed by a learned potential and then loosely by DFT, which in a few left the potential's cell as it was.", "In our tests the cohesive energies of 22 transition metals missed by 0.4 eV per atom on average, and a compound carries its elements' errors in proportion.", "The states at the Fermi level are averaged over about 0.1 eV.", "The formation energy is relative to hcp Y (ferromagnetic in r²SCAN, unlike the real metal; the moments lower that metal by about 40 meV per Y atom), fcc Al and grey Sn.", "Our list of phases has no other structure of this formula, so none was compared.", "r²SCAN puts grey tin, the reference for Sn, about 0.1 eV per atom too far below white tin, the metal (against the real difference in Mehl et al., arXiv:2010.07168). So a metal's formation energy can be about 0.1 eV too high for each Sn atom, as our fit to measured intermetallics also finds, with a wide scatter. That changes its energy above the hull only where elemental Sn is a competing phase."], "values": {"formation_energy_eV_per_atom": -0.378, "energy_above_hull_meV_per_atom": 101, "cohesive_energy_eV_per_atom": 3.94, "band_gap_eV": 0.0, "states_at_fermi_level_per_eV_per_atom": 0.4, "unenhanced_sommerfeld_coefficient_mJ_per_K2_per_mol_of_atoms": 0.94, "density_g_per_cm3": 6.2, "volume_Å3_per_atom": 23.67, "magnetic_order": "none", "formation_energy_with_spin_orbit_eV_per_atom": -0.378, "band_gap_with_spin_orbit_eV": 0.0, "states_at_fermi_level_with_spin_orbit_per_eV_per_atom": 0.4, "dimensions_of_bonding": 3, "is_polar": false, "nearest_neighbours_Å": {"Al–Sn": 3.21, "Y–Sn": 3.21}, "neighbours": {"Y": "8 Sn at 3.21 Å and 4 Al at 3.26 Å [cuboctahedron]", "Al": "8 Sn at 3.21 Å and 4 Y at 3.26 Å", "Sn": "4 Y at 3.21 Å, 4 Al at 3.21 Å and 4 Sn at 3.26 Å [cuboctahedron]"}, "lowest_mixture_of_other_formulas": [{"formula": "YSn2", "space_group": "Cmcm", "share_of_atoms": 0.75, "formation_energy_eV_per_atom": -0.639, "structure_is_from": "the Materials Project"}, {"formula": "Al", "share_of_atoms": 0.25}], "energy_above_that_mixture_meV_per_atom": 101}, "structure": {"cell": {"a": 4.607, "c": 4.46}, "sites": [["Y", "1a", 0, 0, 0], ["Al", "1c", 0.5, 0.5, 0], ["Sn", "2e", 0, 0.5, 0.5]], "relaxed_in": "r²SCAN", "before_relaxation": {"source": "a calculated one from the Alexandria database", "space_group": "P4/mmm", "cell": {"a": 4.603, "c": 4.528}, "sites": [["Y", "1a", 0, 0, 0], ["Al", "1c", 0.5, 0.5, 0], ["Sn", "2e", 0, 0.5, 0.5]]}}, "notes_on_the_results": {"notes": ["No lower state came from starting with parallel or opposed spins."]}, "run_times": {"relaxation_and_ground_state": ["The learned potential PET-MAD, first guess at the structure, which DFT may not use (4 atoms): 8 s on 4 vCPUs (AMD EPYC).", "r²SCAN single point, 10 runs: from 5 s (4 atoms, 320 k-points, light settings) to 22 s (8 atoms, 160 k-points, spin-polarised, light settings) on 4 vCPUs (Intel Xeon), summing to 1.8 min.", "r²SCAN relaxation (4 atoms, 384 k-points, 6 steps): 14 s on 4 vCPUs (Intel Xeon).", "r²SCAN relaxation (4 atoms, 2,304 k-points, 6 steps): 18 s on 16 vCPUs (Intel Xeon).", "r²SCAN single point with band energies (4 atoms, 432 k-points, bands at 201 k-points): 17 s on 4 vCPUs (Intel Xeon).", "r²SCAN single point with density of states (4 atoms, 1,458 k-points): 21 s on 4 vCPUs (Intel Xeon).", "r²SCAN+SOC single point with density of states (4 atoms, 1,458 k-points): 16 s on 16 vCPUs (Intel Xeon).", "Together these used 20 vCPU-minutes."]}}